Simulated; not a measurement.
{"material": "amorphous Si₀.₇Al₀.₃O₁.₃₅N₀.₃₄ on GaN", "family": "amorphous insulators on GaN and silicon carbide", "design": {"channel": "GaN", "host": "Si", "guest": "Al", "share": 0.3, "nitrogen": 0.2}, "what": "one cell of amorphous Si₀.₇Al₀.₃O₁.₃₅N₀.₃₄", "formula": "Al13N15O59Si31", "method": "Quenched from the melt with the learned potential PET-MAD, which also gave the vibrations, and relaxed with its cell in r²SCAN (our DFT code). The gap with vibrations is from one snapshot, so its difference from the gap at rest is noisy. A gap is at Γ. It passes over one filled level for every 20 anions, and up to as many empty ones that are spread over fewer than ten atoms. The optical permittivity is from r²SCAN in VASP.", "check_against_measurements": {"summary": "Barriers for holes were compared with 18 photoemission values from three groups, mostly of simple oxides on GaN. A change of insulator within one group's values was 0.63 eV off, against 1.03 eV for predicting no change, but among the metal oxides alone it was hardly better than predicting no change. Barriers for electrons failed the same check (1.6 eV off, no better than no change), and oxynitrides, the interface's own dipole and the other properties are unchecked.", "properties": {"barrier for holes": {"bar": "missed, with an error in a change of 0.63 eV, where 0.5 was allowed and predicting no change gives 1.03", "least_change_taken_as_resolved": "0.65 eV"}}, "failed": {"barrier for electrons": "an error in a change of 1.63 eV, against a bar of 0.50 and 1.60 for predicting no change"}}, "known_limit": "Against 12 measured cases on GaN and SiC, ten of this method's conduction edges were within about 0.8 eV, as often high as low. MgO's was about 3 eV too low, and that of an oxide of Al and Ti 1.5 eV too high. So a change in the barrier for electrons between insulators was no better than predicting none.", "caveats": ["By our own rule, a cell is partly crystallised if its cations' strongest Bragg peak is over half a perfect crystal's. Glassy ones have 0.15 to 0.4 of it, and some lie between.", "The hybrid's gaps of these glasses can miss those of real films by about 2 eV either way. Silica's is 9.9 eV against a measured 8.9 (Afanas'ev and Stesmans, 2000), and MgO's barriers on GaN are 2.3 eV for holes and 0.1 for electrons, against a measured 1.2 and 2.8 (Supardan and colleagues, 2019)."], "quench_ps": 14.4, "partly_crystallised": false, "density_g_cm3": 2.508, "optical_permittivity_zz": 2.541, "gap_ev": {"r2scan": 4.477, "hse06": 5.485, "dielectric_dependent_pbe0": 7.58, "dielectric_dependent_pbe0_with_vibrations": 7.198}, "cations": {"Al": {"anions_around": 4.231, "median_bond_angstrom": 1.819}, "Si": {"anions_around": 3.968, "median_bond_angstrom": 1.635}}, "largest_force_left_ev_angstrom": 0.029, "structure_from_learned_potential": {"lattice_angstrom": [[11.664, 0.0, 0.0], [0.0, 11.664, 0.0], [0.0, 0.0, 11.664]], "sites_fractional": [["N", 0.5253, 0.0794, 0.9998], ["O", 0.4256, 0.1485, 0.4362], ["N", 0.3079, 0.969, 0.3373], ["O", 0.1983, 0.5572, 0.9684], ["O", 0.7958, 0.7088, 0.235], ["O", 0.5485, 0.9786, 0.3758], ["O", 0.7582, 0.8366, 0.8404], ["Si", 0.9295, 0.3204, 0.544], ["O", 0.6917, 0.7513, 0.4342], ["O", 0.8757, 0.8878, 0.4085], ["O", 0.6201, 0.2507, 0.4835], ["N", 0.4972, 0.6671, 0.5408], ["O", 0.6844, 0.0523, 0.5746], ["N", 0.3432, 0.6943, 0.0937], ["Si", 0.3933, 0.5875, 0.6038], ["O", 0.3617, 0.4601, 0.0679], ["Si", 0.7143, 0.5639, 0.7166], ["Si", 0.1376, 0.4577, 0.8935], ["O", 0.0099, 0.7923, 0.1753], ["Si", 0.8873, 0.7307, 0.1365], ["O", 0.0203, 0.9442, 0.9989], ["Si", 0.4931, 0.2697, 0.4427], ["Si", 0.3079, 0.0036, 0.1977], ["Al", 0.6896, 0.3844, 0.8874], ["Si", 0.4208, 0.0092, 0.4233], ["O", 0.5763, 0.1333, 0.2152], ["Si", 0.2696, 0.564, 0.0871], ["O", 0.1979, 0.1668, 0.3731], ["O", 0.6474, 0.0435, 0.7998], ["Al", 0.9106, 0.0581, 0.0353], ["Al", 0.9967, 0.6178, 0.7678], ["Si", 0.0489, 0.294, 0.0655], ["O", 0.1777, 0.7922, 0.4852], ["O", 0.095, 0.5773, 0.4142], ["Si", 0.1206, 0.1845, 0.4805], ["O", 0.124, 0.2745, 0.1761], ["Al", 0.6745, 0.7831, 0.2769], ["O", 0.2584, 0.3822, 0.3557], ["N", 0.6202, 0.636, 0.794], ["O", 0.9232, 0.6178, 0.0691], ["Si", 0.4067, 0.7021, 0.2287], ["N", 0.766, 0.0296, 0.9903], ["Al", 0.4452, 0.8012, 0.6115], ["N", 0.1043, 0.0777, 0.5704], ["N", 0.7575, 0.1058, 0.3623], ["Al", 0.4923, 0.5573, 0.8287], ["O", 0.3818, 0.891, 0.9341], ["O", 0.9483, 0.0068, 0.1884], ["N", 0.794, 0.8408, 0.6304], ["Si", 0.3291, 0.7632, 0.9587], ["Si", 0.5246, 0.4837, 0.2892], ["Al", 0.2289, 0.5411, 0.3414], ["Al", 0.0865, 0.8654, 0.8742], ["O", 0.4223, 0.688, 0.8778], ["N", 0.2871, 0.5356, 0.5116], ["O", 0.1928, 0.5485, 0.1982], ["O", 0.8187, 0.242, 0.5554], ["Si", 0.7244, 0.1574, 0.497], ["O", 0.8425, 0.6308, 0.7395], ["O", 0.9754, 0.1866, 0.0227], ["Si", 0.2886, 0.3903, 0.4944], ["Si", 0.9851, 0.5758, 0.498], ["O", 0.1297, 0.983, 0.7928], ["O", 0.1814, 0.9553, 0.1543], ["O", 0.0558, 0.6093, 0.6222], ["O", 0.4988, 0.2885, 0.0774], ["Si", 0.9072, 0.4978, 0.0062], ["Al", 0.2415, 0.246, 0.2563], ["O", 0.4064, 0.5637, 0.2822], ["O", 0.4947, 0.353, 0.3282], ["O", 0.997, 0.3206, 0.6664], ["O", 0.1665, 0.2052, 0.7597], ["O", 0.5427, 0.4488, 0.929], ["Si", 0.4788, 0.159, 0.1161], ["O", 0.1313, 0.3382, 0.9612], ["Al", 0.5675, 0.7727, 0.8425], ["O", 0.5471, 0.8554, 0.7107], ["Si", 0.655, 0.1065, 0.9216], ["O", 0.5355, 0.7461, 0.242], ["O", 0.1922, 0.3086, 0.5623], ["Si", 0.2844, 0.8497, 0.4199], ["O", 0.8982, 0.6801, 0.4835], ["O", 0.6139, 0.5448, 0.3747], ["O", 0.7056, 0.5729, 0.5771], ["Si", 0.4855, 0.9403, 0.0142], ["O", 0.4172, 0.9336, 0.1398], ["Si", 0.8516, 0.7814, 0.7499], ["O", 0.9629, 0.4017, 0.086], ["N", 0.9877, 0.7724, 0.7981], ["Si", 0.623, 0.6308, 0.4847], ["O", 0.3168, 0.7027, 0.649], ["Si", 0.8229, 0.7966, 0.4951], ["O", 0.6808, 0.2412, 0.9155], ["O", 0.7111, 0.9312, 0.2423], ["N", 0.1747, 0.4473, 0.7587], ["N", 0.3836, 0.9053, 0.5191], ["O", 0.5698, 0.4829, 0.1577], ["O", 0.413, 0.3434, 0.53], ["O", 0.4256, 0.5046, 0.7075], ["Si", 0.133, 0.328, 0.6985], ["Al", 0.1896, 0.6635, 0.5602], ["Si", 0.0509, 0.9181, 0.1355], ["Al", 0.6741, 0.9526, 0.6842], ["O", 0.1976, 0.7795, 0.9236], ["Al", 0.8486, 0.9897, 0.3075], ["O", 0.0087, 0.2597, 0.4468], ["N", 0.3425, 0.1453, 0.1748], ["Si", 0.493, 0.4214, 0.0583], ["O", 0.9175, 0.4556, 0.5083], ["O", 0.3145, 0.7429, 0.3273], ["O", 0.7819, 0.4666, 0.9691], ["Si", 0.7356, 0.8877, 0.973], ["Si", 0.1327, 0.0827, 0.7047], ["O", 0.8277, 0.8181, 0.0479], ["N", 0.5953, 0.8497, 0.9817], ["Si", 0.6413, 0.0454, 0.2971], ["O", 0.9974, 0.5135, 0.8874], ["O", 0.7174, 0.4304, 0.7488]]}, "structure_after_r2scan": {"lattice_angstrom": [[11.582, -0.145, 0.221], [-0.145, 11.586, -0.056], [0.221, -0.056, 11.729]], "sites_fractional": [["N", 0.5299, 0.0787, 0.001], ["O", 0.4198, 0.1506, 0.4375], ["N", 0.3054, 0.9677, 0.3414], ["O", 0.2077, 0.5542, 0.9665], ["O", 0.7918, 0.708, 0.2363], ["O", 0.5461, 0.9821, 0.3729], ["O", 0.7564, 0.8296, 0.8421], ["Si", 0.9237, 0.3188, 0.55], ["O", 0.6939, 0.7551, 0.4375], ["O", 0.8807, 0.8919, 0.4074], ["O", 0.6167, 0.2523, 0.4821], ["N", 0.4954, 0.6693, 0.5438], ["O", 0.6727, 0.0497, 0.5701], ["N", 0.3436, 0.6928, 0.0952], ["Si", 0.3891, 0.5872, 0.6078], ["O", 0.363, 0.4551, 0.0715], ["Si", 0.7139, 0.5626, 0.7119], ["Si", 0.1415, 0.4595, 0.8884], ["O", 0.0074, 0.7939, 0.1725], ["Si", 0.8844, 0.7308, 0.1355], ["O", 0.0258, 0.9451, 0.9986], ["Si", 0.4913, 0.2725, 0.4408], ["Si", 0.3087, 0.0043, 0.2031], ["Al", 0.6916, 0.3838, 0.8831], ["Si", 0.4178, 0.0102, 0.4252], ["O", 0.5835, 0.1351, 0.2131], ["Si", 0.2706, 0.5593, 0.0877], ["O", 0.1871, 0.1644, 0.3657], ["O", 0.6575, 0.0411, 0.7996], ["Al", 0.9135, 0.056, 0.0357], ["Al", 0.9943, 0.6191, 0.7684], ["Si", 0.0519, 0.296, 0.0634], ["O", 0.1722, 0.7911, 0.4914], ["O", 0.097, 0.5754, 0.4163], ["Si", 0.1151, 0.1811, 0.4795], ["O", 0.1292, 0.2795, 0.1698], ["Al", 0.6735, 0.7857, 0.2814], ["O", 0.2592, 0.3818, 0.3544], ["N", 0.6198, 0.6341, 0.7913], ["O", 0.9222, 0.6172, 0.0693], ["Si", 0.4054, 0.7036, 0.2285], ["N", 0.77, 0.027, 0.9884], ["Al", 0.4415, 0.8039, 0.6145], ["N", 0.1046, 0.0736, 0.5695], ["N", 0.759, 0.1106, 0.363], ["Al", 0.4897, 0.5553, 0.8285], ["O", 0.3806, 0.8914, 0.9399], ["O", 0.9498, 0.0095, 0.1874], ["N", 0.798, 0.8443, 0.6314], ["Si", 0.3277, 0.7609, 0.9608], ["Si", 0.5246, 0.4874, 0.2873], ["Al", 0.2318, 0.5424, 0.3396], ["Al", 0.091, 0.8644, 0.8738], ["O", 0.4211, 0.6871, 0.878], ["N", 0.2858, 0.5357, 0.5134], ["O", 0.1908, 0.5432, 0.1992], ["O", 0.8096, 0.2406, 0.565], ["Si", 0.7186, 0.1585, 0.4976], ["O", 0.8429, 0.6314, 0.7334], ["O", 0.9786, 0.1861, 0.0227], ["Si", 0.2863, 0.3912, 0.4916], ["Si", 0.9837, 0.5755, 0.4998], ["O", 0.1408, 0.9794, 0.7884], ["O", 0.1827, 0.9572, 0.1568], ["O", 0.0521, 0.6063, 0.6231], ["O", 0.5091, 0.2906, 0.0805], ["Si", 0.9085, 0.4963, 0.0059], ["Al", 0.2399, 0.2476, 0.2537], ["O", 0.4039, 0.5635, 0.2824], ["O", 0.4978, 0.3546, 0.3262], ["O", 0.9915, 0.3195, 0.6692], ["O", 0.1624, 0.2049, 0.7556], ["O", 0.5437, 0.4479, 0.9268], ["Si", 0.4854, 0.16, 0.1183], ["O", 0.1333, 0.3397, 0.9552], ["Al", 0.572, 0.7725, 0.8408], ["O", 0.546, 0.8556, 0.7118], ["Si", 0.6626, 0.1045, 0.9213], ["O", 0.5346, 0.7494, 0.2444], ["O", 0.187, 0.3063, 0.5578], ["Si", 0.2812, 0.8484, 0.4237], ["O", 0.9009, 0.6819, 0.4831], ["O", 0.6118, 0.5505, 0.3729], ["O", 0.7032, 0.5714, 0.5735], ["Si", 0.4859, 0.9389, 0.017], ["O", 0.4178, 0.9327, 0.1443], ["Si", 0.8535, 0.7829, 0.7481], ["O", 0.9631, 0.4019, 0.0844], ["N", 0.9877, 0.7746, 0.7981], ["Si", 0.622, 0.6328, 0.4863], ["O", 0.3111, 0.7027, 0.6524], ["Si", 0.827, 0.7992, 0.4951], ["O", 0.689, 0.2403, 0.9132], ["O", 0.7155, 0.9331, 0.2445], ["N", 0.1749, 0.4485, 0.7523], ["N", 0.3809, 0.9046, 0.5206], ["O", 0.571, 0.4905, 0.1549], ["O", 0.4103, 0.3478, 0.5278], ["O", 0.4209, 0.5045, 0.7093], ["Si", 0.1288, 0.3271, 0.6965], ["Al", 0.188, 0.6612, 0.5611], ["Si", 0.0523, 0.9204, 0.1343], ["Al", 0.674, 0.9528, 0.6807], ["O", 0.1959, 0.7765, 0.927], ["Al", 0.8512, 0.994, 0.31], ["O", 0.0014, 0.253, 0.4525], ["N", 0.347, 0.1464, 0.1788], ["Si", 0.4964, 0.4228, 0.0582], ["O", 0.9139, 0.4536, 0.5124], ["O", 0.31, 0.7391, 0.3302], ["O", 0.7841, 0.4652, 0.9654], ["Si", 0.7358, 0.8839, 0.9741], ["Si", 0.1357, 0.0791, 0.7011], ["O", 0.8263, 0.8162, 0.0477], ["N", 0.5933, 0.8467, 0.9829], ["Si", 0.6442, 0.0491, 0.296], ["O", 0.0018, 0.517, 0.8873], ["O", 0.7196, 0.429, 0.7442]]}, "run_times": ["r²SCAN and HSE06 on the channel's crystal in our DFT code (4 atoms): 11 s on 16 vCPUs (Intel Xeon).", "melt, quench and vibrations of the glass with PET-MAD, 6 runs (118 atoms): 1,729 to 2,228 s each on 4 vCPUs (AMD EPYC).", "r²SCAN relaxation of the glass in our DFT code, 6 runs (118 atoms): 76 to 259 s each on 16 vCPUs (AMD EPYC, Intel Xeon).", "levels of the glass in our DFT code, once with HSE06 and twice with dielectric-dependent PBE0, 6 runs (118 atoms): 146 to 494 s each on 16 vCPUs (AMD EPYC, Intel Xeon).", "melt and quench of the insulator on the channel with PET-MAD, 10 runs (302 atoms): 1,035 to 1,381 s each on 16 vCPUs (AMD EPYC, Intel Xeon).", "r²SCAN relaxation of the stack in our DFT code, 10 runs (392 atoms): 375 to 962 s each on 16 vCPUs (AMD EPYC, Intel Xeon)."]}